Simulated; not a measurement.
{"formula": "Zr3NiIrAuAl3", "space_group": "P-6", "property": "relaxed structure and formation energy", "method": {"name": "r²SCAN", "program": "our DFT code", "known_error": "On alloys and other crystals with few anions or none in our tests, it missed measured formation enthalpies by 0.05 eV per atom and volumes by 1.5% on average. Its competing phases and elements may have used any of our builds. Put on one zero, their energies agreed within 0.13 meV per atom in nine of ten, but about one magnetic run in fifty ended in another state."}, "notes": ["A learned potential took the relaxation's first steps, and DFT finished it. No distortion of lower symmetry was looked for, except any that an order of spins or orbitals brings, so the crystal may be unstable against one.", "The values with spin–orbit coupling rest on a further run, with no atom moved. All the others leave it out. In our tests on six compounds, our DFT code and VASP differed by 0.01 eV per atom on average in the coupling's effect on the formation energy.", "The hull is built from a list of measured and predicted phases of these elements, in the same method. Most of those were relaxed by a learned potential and then loosely by DFT, which in a few left the potential's cell as it was.", "In our tests the cohesive energies of 22 transition metals missed by 0.4 eV per atom on average, and a compound carries its elements' errors in proportion.", "The states at the Fermi level are averaged over about 0.1 eV.", "The formation energy is relative to ω-Zr (lower in r²SCAN than its usual form), ferromagnetic fcc Ni, fcc Ir, fcc Au and fcc Al.", "Our list of phases has no other structure of this formula, so none was compared."], "structure": {"cell": {"a": 7.108, "c": 3.555}, "sites": [["Zr", "3j", 0.0158, 0.405, 0], ["Ni", "1a", 0, 0, 0], ["Ir", "1d", "1/3", "2/3", 0.5], ["Au", "1f", "2/3", "1/3", 0.5], ["Al", "3k", 0.2436, 0.241, 0.5]], "relaxed_in": "r²SCAN", "before_relaxation": {"source": "a calculated one from the Open Quantum Materials Database", "space_group": "P-6", "cell": {"a": 7.168, "c": 3.553}, "sites": [["Zr", "3j", 0.0158, 0.4032, 0], ["Ni", "1a", 0, 0, 0], ["Ir", "1d", "1/3", "2/3", 0.5], ["Au", "1f", "2/3", "1/3", 0.5], ["Al", "3k", 0.2469, 0.2431, 0.5]]}}, "values": {"formation_energy_eV_per_atom": -0.828, "energy_above_hull_meV_per_atom": 3, "cohesive_energy_eV_per_atom": 5.61, "band_gap_eV": 0.0, "states_at_fermi_level_per_eV_per_atom": 0.25, "unenhanced_sommerfeld_coefficient_mJ_per_K2_per_mol_of_atoms": 0.58, "density_g_per_cm3": 8.57, "volume_Å3_per_atom": 17.28, "magnetic_order": "none", "formation_energy_with_spin_orbit_eV_per_atom": -0.842, "band_gap_with_spin_orbit_eV": 0.0, "states_at_fermi_level_with_spin_orbit_per_eV_per_atom": 0.25, "dimensions_of_bonding": 3, "is_polar": false, "nearest_neighbours_Å": {"Ni–Al": 2.48, "Au–Al": 2.74, "Zr–Ir": 2.74}, "neighbours": {"Zr": "2 Ir at 2.74 Å, 1 Ni at 2.82 Å, 2 Au at 2.88 Å, 6 Al (2 at 3.00, 2 at 3.07 and 2 at 3.12 Å) and 4 Zr (2 at 3.56 and 2 at 3.61 Å)", "Ni": "6 Al at 2.48 Å and 3 Zr at 2.82 Å", "Ir": "6 Zr at 2.74 Å and 3 Al at 2.76 Å", "Au": "3 Al at 2.74 Å and 6 Zr at 2.88 Å", "Al": "2 Ni at 2.48 Å (92° apart), 1 Au at 2.74 Å, 1 Ir at 2.76 Å, 2 Al at 2.98 Å and 6 Zr (2 at 3.00, 2 at 3.07 and 2 at 3.12 Å)"}, "shortest_distances_of_other_pairs_Å": {"Ni–Ni": 3.56, "Ir–Ir": 3.56, "Au–Au": 3.56}, "lowest_mixture_of_other_formulas": [{"formula": "Zr3IrAu2Al3", "space_group": "P-62m", "share_of_atoms": 0.474, "formation_energy_eV_per_atom": -0.862, "structure_is_from": "OQMD"}, {"formula": "ZrNiAl", "space_group": "P-62m", "share_of_atoms": 0.263, "formation_energy_eV_per_atom": -0.677, "structure_is_from": "the Materials Project"}, {"formula": "Zr6Ir5Al7", "space_group": "P6_3/mcm", "share_of_atoms": 0.21, "formation_energy_eV_per_atom": -1.01, "structure_is_by_analogy": true}, {"formula": "Zr2Ni2Au", "space_group": "P4/mbm", "share_of_atoms": 0.029, "formation_energy_eV_per_atom": -0.57, "structure_is_from": "OQMD"}, {"formula": "Ni2ZrAl", "space_group": "P6_3/mmc", "share_of_atoms": 0.023, "formation_energy_eV_per_atom": -0.639, "structure_is_from": "OQMD"}], "energy_above_that_mixture_meV_per_atom": 3}, "notes_on_the_results": {"notes": ["No lower state came from starting with parallel spins."]}, "run_times": {"relaxation_and_ground_state": ["The learned potential PET-OMat, first guess at the structure, which DFT may not use (9 atoms): 7 s on 4 vCPUs (AMD EPYC).", "Our DFT code, r²SCAN single point (9 atoms, 112 k-points, spin-polarised): 18 s on 4 vCPUs (AMD EPYC).", "Our DFT code, r²SCAN relaxation (9 atoms, 270 k-points, 6 steps): 11 s on 16 vCPUs (AMD EPYC).", "Our DFT code, r²SCAN single point, 4 runs (9 atoms): from 10 s (250 k-points, light settings) to 22 s (686 k-points) on 4 vCPUs (AMD EPYC), summing to 64 s.", "Our DFT code, r²SCAN relaxation (9 atoms, 686 k-points, 4 steps): 12 s on 16 vCPUs (AMD EPYC).", "Our DFT code, r²SCAN single point with band energies (9 atoms, 396 k-points, bands at 204 k-points): 13 s on 16 vCPUs (AMD EPYC).", "Our DFT code, r²SCAN single point with density of states (9 atoms, 128 k-points, 1,024-point k-mesh for the density of states): 21 s on 4 vCPUs (AMD EPYC).", "Our DFT code, r²SCAN+SOC single point with density of states (9 atoms, 128 k-points, 1,024-point k-mesh for the density of states): 19 s on 16 vCPUs (AMD EPYC).", "Together these used 22 vCPU-minutes."]}}